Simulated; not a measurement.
{"formula": "ScGa2", "space_group": "Cmmm", "property": "electric field gradients and quadrupole couplings", "method": {"name": "r²SCAN", "program": "dft", "known_error": "In our tests on 74 crystals, 83 quadrupole couplings of various elements lay typically 10% from the measured ones, and within 25% four times in five, though small ones can be far off."}, "notes": ["The gradients are for atoms at rest. Vzz is the tensor's principal value of largest size. A coupling is the size of eQVzz/h, for the isotope's tabulated quadrupole moment Q (Stone, IAEA, INDC(NDS)-0833, 2021). A site's number counts its element's sites in the structure's order.", "The remaining notes are on the crystal's structure and ground state.", "A real form can lie above another if it is made at high pressure or temperature. DFT can also misrank two forms, as r²SCAN puts rutile above anatase, and hcp Co above bcc."], "caution": "Some of these results are doubtful; see the notes after them.", "structure": {"cell": {"a": 4.078, "b": 12.599, "c": 4.123}, "sites": [["Sc", "4i", 0, 0.3473, 0], ["Ga", "2a", 0, 0, 0], ["Ga", "2c", 0.5, 0, 0.5], ["Ga", "4j", 0, 0.1772, 0.5]], "relaxed_in": "r²SCAN", "starting_structure": "a calculated one from the Materials Project"}, "values": {"sites": {"Sc": {"Vzz_1e21_V_per_m2": -0.45, "asymmetry": 0.73, "isotope": "45Sc", "quadrupole_coupling_size_MHz": 2.37, "highest_NQR_line_MHz": 0.48}, "Ga1": {"Vzz_1e21_V_per_m2": -8.78, "asymmetry": 0.59, "Vzz_axis": "along a", "isotope": "69Ga", "quadrupole_coupling_size_MHz": 36.3, "highest_NQR_line_MHz": 19.2}, "Ga2": {"Vzz_1e21_V_per_m2": 8.04, "asymmetry": 0.19, "Vzz_axis": "along a", "isotope": "69Ga", "quadrupole_coupling_size_MHz": 33.2, "highest_NQR_line_MHz": 16.7}, "Ga3": {"Vzz_1e21_V_per_m2": -7.34, "asymmetry": 0.91, "Vzz_axis": "along c", "isotope": "69Ga", "quadrupole_coupling_size_MHz": 30.4, "highest_NQR_line_MHz": 17.2}}}, "ground_state": {"method": "r²SCAN", "program": "dft", "energy_above_hull_meV_per_atom": 50, "magnetic_order": "none"}, "notes_on_the_results": {"notes": ["By Löwdin's projections, Ga1's p orbital along the axis of Vzz holds 0.81 electrons, and the two across it 0.64 each on average; Ga2's p orbital along the axis of Vzz holds 0.57 electrons, and the two across it 0.78 each on average; Ga3's p orbital along the axis of Vzz holds 0.92 electrons, and the two across it 0.70 each on average. These counts move charge from anions to cations, so they compare only between sites with like neighbours, and to about 0.03 electron. In our tests such counts followed large changes of a gradient, but not always those of about 10%.", "At Sc, a coarser mesh of k-points may change the gradient by up to a quarter, or by 0.04 × 10²¹ V/m² where it is small.", "Where the asymmetry is near 1, Vzz's sign and axis say little.", "The remaining notes are on the crystal's structure and ground state.", "The crystal lies 50 meV per atom above another structure of this formula, a measured one (COD 1523235) in space group Imma."]}, "run_times": {"this_property": ["r²SCAN single point with electric field gradients (6 atoms, 3,900 k-points): 16 s on 16 vCPUs (AMD EPYC).", "r²SCAN single point with electric field gradients (6 atoms, 1,728 k-points): 26 s on 4 vCPUs (AMD EPYC).", "r²SCAN single point (6 atoms, 768 k-points): 18 s on 4 vCPUs (AMD EPYC).", "Together these used 7.2 vCPU-minutes."]}}